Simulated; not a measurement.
{"formula": "Sc2Rh3Al", "space_group": "Cmmm", "property": "orbital make-up of the electronic states", "method": {"name": "r²SCAN, with Löwdin's projections of the states", "program": "our DFT code", "known_error": "In our tests on 61 crystals, our DFT code and VASP agreed within 0.05 eV on a centre and 1 point on a share nine times in ten, but another choice of orbitals often changes a share by 10 to 60% of itself, and typically moves a centre by 0.1 eV, or by 0.3 for an early metal's d and 0.7 for a metal's p."}, "notes": ["Our DFT code projects the states on free atoms' orbitals, made orthogonal by Löwdin's method, and our own script averages over energy, so counts and shares are approximate.", "A shell's centre is the mean energy of the middle 80% of its filled states, over all its element's atoms, and its marks are the means around their 10% and 90% points. Its count includes its share of the bonds, so a formally empty shell has one too.", "Energies are from the Fermi level, and states are counted down to −12 eV, or −17 for Sc 3d and Al 3p. A shell may have gaps between its marks, so its centre is a mean and needn't be a level. Weight in a distant band can pull a mark far out, and the centre too.", "Densities of states are of both spins, and are converged to about 5%, except beside narrow peaks and in dips. Those at the Fermi level are averaged over about 0.1 eV, so beside a steep edge they take in its tail.", "The rest of the states lies in shells that aren't named, such as most elements' outer s, or in no orbital, as between the atoms. Most metals' empty p shells aren't projected on, so their neighbours' counts and shares take in part of that weight.", "The d shell of Sc is wide enough to take in part of the neighbours' states, so its weight in the filled states and at the Fermi level can be too high."], "values": {"filled_shells": {"Sc 3d": {"electrons_per_atom": 1.8, "centre_eV": -2.97, "lower_mark_eV": -4.7, "upper_mark_eV": -0.9}, "Rh 4d": {"electrons_per_atom": 8.4, "centre_eV": -3.06, "lower_mark_eV": -4.5, "upper_mark_eV": -1.7}, "Al 3p": {"electrons_per_atom": 2.2, "centre_eV": -3.69, "lower_mark_eV": -6.0, "upper_mark_eV": -0.9}}, "states_at_the_fermi_level_per_eV_per_atom": 0.16, "mean_states_per_eV_per_atom_in_ranges_from_the_fermi_level": {"−1.5 to 0 eV": 0.33, "−0.3 to 0 eV": 0.2, "0 to 0.3 eV": 0.22, "0 to 1.5 eV": 0.59}, "shares_at_the_fermi_level_percent": {"Rh 4d": 34, "Sc 3d": 29, "Al 3p": 16, "the rest": 21}, "states_at_the_fermi_level_per_eV_per_atom_of_its_element": {"Sc 3d": 0.14, "Rh 4d": 0.11, "Al 3p": 0.15}}, "structure": {"cell": {"a": 4.398, "b": 13.21, "c": 3.176}, "sites": [["Sc", "4i", 0, 0.3372, 0], ["Rh", "2c", 0.5, 0, 0.5], ["Rh", "4j", 0, 0.1609, 0.5], ["Al", "2a", 0, 0, 0]], "relaxed_in": "r²SCAN", "starting_structure": "a calculated one from the Alexandria database"}, "ground_state": {"method": "r²SCAN", "program": "our DFT code", "energy_above_hull_meV_per_atom": 32, "magnetic_order": "none"}, "notes_on_the_results": {"notes": ["Within 1.5 eV of the Fermi level the density of states, per eV and atom and averaged over about 0.1 eV, is highest (0.85) at +1.40 eV. Within 1.5 eV of the Fermi level it is lowest (0.14) at −0.05 eV."]}, "run_times": {"this_property": ["Our DFT code, r²SCAN single point with density of states (6 atoms, 891 k-points, 5,376-point k-mesh for the density of states): 15 s on 16 vCPUs (AMD EPYC)."]}}